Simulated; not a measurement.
{"formula": "Ba3PdIn2", "space_group": "C2/c", "property": "Bader charges", "method": {"name": "r²SCAN, with Bader's analysis of the density", "program": "our DFT code", "known_error": "In our tests on over 100 crystals, our DFT code's and VASP's mean charges of an element differed by 0.01 e in the median, and by about 0.3 e at most, in perchlorates, where our DFT code's match a calculation with all the electrons."}, "notes": ["A Bader charge is not an oxidation state: in a salt it's usually smaller, and in an alloy it also counts how the atoms share the space.", "Our own script averages the atoms' charges, and gives any maximum of the density on a bond between two like atoms of a non-metal or metalloid to those atoms.", "Electrons between the atoms, as in an electride, count as an atom's unless the density has a maximum there."], "values": {"mean_charges_e": {"Ba": 1.11, "Pd": -1.31, "In": -1.01}, "mean_basin_volumes_Å3": {"Ba": 34.2, "Pd": 37.5, "In": 44.1}}, "structure": {"cell": {"a": 11.308, "b": 11.553, "c": 7.345, "beta": 107.81}, "sites": [["Ba", "4e", 0, 0.0834, 0.25], ["Ba", "8f", 0.1563, 0.3856, 0.0556], ["Pd", "4e", 0, 0.8005, 0.25], ["In", "8f", 0.164, 0.3004, 0.5827]], "relaxed_in": "r²SCAN", "starting_structure": "a calculated one from the Alexandria database"}, "ground_state": {"method": "r²SCAN", "program": "our DFT code", "energy_above_hull_meV_per_atom": 42, "magnetic_order": "none"}, "run_times": {"this_property": ["Our DFT code, r²SCAN single point with Bader charges (12 atoms, 245 k-points): 28 s on 16 vCPUs (AMD EPYC)."]}}